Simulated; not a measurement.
{"material": "amorphous As₂₂Se₇₈", "family": "selector and phase-change alloys", "design": {"base": "Se", "second": "As", "second_percent": 22, "third": null, "third_percent": 0, "fourth": null, "fourth_percent": 0}, "nominal_atomic_percent": {"As": 22.0, "Se": 78.0}, "method": "One cell of this glass, which learned potentials quenched from the melt and DFT then relaxed. One cell's values scatter about the glass's. The melts were cooled under a load, which was chosen to bring six trial glasses near their measured densities. So fast a quench leaves more disorder than a real glass has, and the composition may really crystallise or unmix. VASP then calculated the cells in r²SCAN+rVV10 at one k-point, without spin. A cell counts as relaxed if no force is over 0.15 eV/Å. A learned potential proposes how the ions follow a strain or a field, and directions in which it slides are pinned. That can leave one cell's modulus a fifth too high. The moduli are Voigt's averages, an upper bound. Neighbours are counted within 0.4 Å of the sum of their covalent radii but not across four-membered rings, and their means are over the atoms. The mean bond length averages each kind of bond's median. The formation energy is from the elements' crystals and molecules, whose runs had their own cutoff and k-meshes, with no correction. The electrons' responses are plain r²SCAN's. The spectrum is of independent electrons on a finer mesh, with the empty bands raised by HSE06's shift. Tauc's line is fitted where α is 100,000 to 400,000 per cm. The index is at 1550 nm, from that spectrum alone. The index leaves out the defects' absorption, below the Tauc gap or under 0.25 eV in r²SCAN. A nearly gapless cell's index can be a fifth from the others'.", "check_against_measurements": {"summary": "Against measurements on chalcogenide films and glasses, this method's mean error, and its root-mean-square error in a change, were: density 3% low and 4% (32 cases, and 1 with no value); Young's modulus 14% low and 20% (32 cases); index 7% high and 11% (18 cases); dielectric constant κ 4% high and 24% (8 cases, and 2 with no value); Tauc gap 22% low and 29% (27 cases). Over amorphous materials of all sorts, they were 1% high and 2% for 50 bond lengths, and 1% high and 13% for 53 coordination numbers. Between like materials the Tauc gap did no better than predicting no change. There were too few cases to judge dielectric constant κ. No formation energy or thermal conductivity was compared.", "properties": {"density": {"bar": "met", "least_change_taken_as_resolved": "10%"}, "Young's modulus": {"bar": "missed, with an error in a change of 20%, against a bar of 13% and 44% for predicting no change", "least_change_taken_as_resolved": "22%"}, "refractive index": {"bar": "missed, with an error in a change of 11%, against a bar of 3.5% and 22% for predicting no change", "least_change_taken_as_resolved": "13%"}, "mean bond length": {"bar": "missed, with an error in a change of 2.7% among films, against a bar of 2% and 22% for predicting no change", "least_change_taken_as_resolved": "4%"}, "mean coordination number": {"bar": "missed, with an error in a change of 13% (15% among films), against a bar of 10% and 69% for predicting no change", "least_change_taken_as_resolved": "17%"}}, "failed": {"Tauc gap, between like materials": "an error in a change of 29%, against a bar of 9% and 24% for predicting no change"}}, "atoms_in_the_cell": {"As": 22, "Se": 78}, "density_g_per_cm3": 4.299, "youngs_modulus_gpa": 12.746, "mean_coordination": 2.22, "mean_bond_length_angstrom": 2.402, "formation_energy_ev_per_atom": 0.033, "static_dielectric_constant": 9.577, "refractive_index": 2.769, "tauc_gap_ev": 1.536, "bulk_modulus_gpa": 10.591, "shear_modulus_gpa": 4.905, "electronic_dielectric_constant": 7.352, "hse06_gap_between_levels_at_gamma_ev": 1.482, "failures": [], "structure_from_the_learned_potential": {"cubic_cell_side_angstrom": 14.389, "positions_angstrom": {"As": [[0.112, 6.625, 8.53], [12.709, 10.053, 8.503], [1.02, 12.73, 14.288], [5.447, 3.727, 4.186], [6.342, 11.872, 3.248], [2.682, 2.331, 1.959], [11.017, 4.018, 13.984], [6.581, 0.624, 4.925], [8.54, 5.858, 6.118], [5.277, 6.296, 9.529], [12.018, 13.074, 4.707], [7.604, 14.302, 7.336], [0.101, 3.654, 12.552], [8.188, 5.171, 2.023], [13.696, 1.917, 1.633], [9.689, 11.762, 13.381], [11.802, 6.16, 4.583], [2.111, 9.719, 0.869], [4.461, 3.727, 8.067], [13.564, 3.376, 8.685], [13.617, 2.124, 4.871], [13.06, 8.244, 11.505]], "Se": [[11.263, 2.748, 8.798], [11.622, 9.391, 4.271], [2.746, 3.536, 9.851], [0.126, 8.776, 7.517], [7.673, 2.731, 4.5], [0.318, 13.224, 2.214], [3.079, 0.688, 0.189], [7.702, 11.354, 10.562], [10.809, 6.105, 6.786], [5.009, 2.021, 2.527], [10.238, 7.634, 3.507], [2.835, 11.714, 11.535], [5.672, 7.658, 6.108], [6.272, 10.33, 14.01], [4.506, 1.753, 6.849], [0.68, 6.991, 10.85], [10.353, 11.938, 6.094], [13.599, 4.019, 6.345], [0.253, 1.181, 8.831], [1.658, 13.989, 5.31], [0.152, 10.415, 14.073], [11.873, 12.815, 13.403], [13.064, 4.272, 2.029], [12.473, 4.949, 12.281], [3.127, 8.438, 13.482], [4.259, 12.872, 6.496], [2.241, 10.132, 9.931], [3.089, 10.88, 6.213], [5.867, 5.521, 2.569], [7.518, 10.545, 1.562], [6.785, 5.028, 10.864], [7.657, 7.708, 7.36], [2.974, 4.786, 6.47], [10.508, 6.383, 14.32], [0.781, 4.959, 0.137], [11.432, 1.028, 1.859], [3.037, 13.643, 10.181], [8.875, 3.343, 13.05], [2.421, 6.777, 7.548], [13.786, 11.542, 5.389], [7.497, 10.458, 4.801], [5.149, 8.263, 0.192], [12.911, 14.281, 9.84], [5.512, 8.399, 10.71], [3.206, 1.878, 12.504], [8.779, 4.983, 9.633], [12.992, 9.778, 2.382], [10.033, 9.54, 12.475], [9.07, 13.035, 11.449], [6.26, 12.323, 7.771], [5.264, 14.202, 10.203], [3.628, 5.389, 11.061], [0.894, 7.302, 4.146], [11.707, 1.646, 10.816], [14.085, 7.68, 2.165], [1.557, 1.905, 5.563], [7.805, 1.183, 9.222], [8.292, 2.941, 0.888], [13.558, 10.538, 10.693], [14.005, 12.025, 7.656], [6.551, 8.419, 4.062], [3.193, 11.87, 0.46], [3.16, 7.942, 3.826], [4.414, 9.663, 9.084], [7.953, 13.703, 3.428], [5.379, 1.639, 11.889], [2.979, 4.437, 0.777], [12.233, 0.602, 6.119], [9.464, 9.79, 10.198], [8.041, 4.01, 7.606], [3.088, 10.274, 3.871], [13.643, 1.659, 13.592], [11.136, 4.07, 3.543], [8.174, 6.526, 0.078], [11.806, 13.151, 1.354], [2.52, 13.465, 3.196], [9.797, 13.45, 7.769], [11.666, 7.573, 9.75]]}}, "structure_relaxed_by_dft": {"cubic_cell_side_angstrom": 14.448, "positions_angstrom": {"As": [[13.636, 6.726, 9.23], [12.797, 10.236, 8.511], [0.922, 12.88, 14.25], [5.295, 3.578, 3.921], [6.526, 11.706, 3.213], [2.587, 2.386, 1.825], [11.012, 4.112, 14.053], [6.543, 0.479, 4.762], [8.723, 5.869, 6.2], [5.712, 6.212, 9.56], [12.139, 13.026, 4.814], [7.511, 14.365, 7.163], [0.1, 3.588, 12.856], [8.095, 5.167, 1.892], [13.496, 2.013, 1.867], [9.74, 12.125, 13.391], [11.812, 6.357, 4.562], [2.161, 9.947, 0.819], [4.713, 3.849, 7.34], [14.131, 3.323, 8.568], [13.488, 2.064, 4.848], [12.932, 8.756, 11.851]], "Se": [[11.824, 2.948, 9.052], [11.668, 9.479, 4.302], [3.768, 3.157, 9.49], [14.251, 8.434, 7.653], [7.527, 2.645, 4.349], [0.366, 13.41, 2.139], [2.469, 1.361, 14.063], [7.582, 12.005, 10.678], [10.913, 6.613, 6.81], [4.89, 1.852, 2.296], [10.279, 7.801, 3.407], [3.061, 11.156, 11.58], [5.641, 7.619, 6.062], [6.21, 10.343, 14.012], [4.423, 1.723, 6.487], [0.447, 7.418, 11.173], [10.497, 11.974, 6.314], [13.097, 3.865, 6.361], [0.546, 1.089, 9.034], [1.622, 14.154, 5.208], [0.106, 10.548, 14.174], [12.0, 12.961, 13.543], [12.844, 4.361, 2.254], [12.608, 4.999, 12.447], [3.07, 8.436, 13.617], [4.189, 12.836, 6.553], [3.203, 9.922, 9.578], [3.13, 10.823, 6.223], [5.737, 5.423, 2.376], [7.608, 10.434, 1.413], [6.934, 4.644, 10.914], [7.601, 7.614, 7.405], [2.432, 4.842, 6.859], [10.395, 6.501, 14.141], [0.638, 4.938, 0.397], [11.248, 1.004, 1.923], [2.617, 13.354, 10.871], [8.945, 3.175, 13.104], [2.378, 6.533, 8.398], [13.95, 11.493, 5.443], [7.768, 10.212, 4.636], [5.078, 8.34, 0.333], [13.108, 14.367, 9.814], [6.014, 8.036, 11.031], [4.334, 2.308, 12.948], [8.965, 4.798, 9.749], [13.06, 9.973, 2.455], [9.832, 9.876, 12.358], [9.176, 13.51, 11.515], [6.433, 12.232, 7.292], [4.714, 14.26, 10.264], [3.488, 5.249, 10.441], [0.857, 7.344, 4.07], [12.11, 1.683, 11.02], [14.209, 7.911, 2.078], [1.421, 2.023, 5.329], [7.34, 1.16, 9.047], [8.364, 2.885, 0.903], [13.508, 10.836, 10.735], [14.279, 11.962, 7.71], [6.629, 8.233, 4.012], [3.175, 12.132, 0.179], [3.122, 7.982, 3.798], [5.533, 9.697, 9.419], [8.075, 13.574, 3.379], [5.648, 0.511, 12.338], [2.906, 4.665, 0.989], [12.487, 0.419, 6.275], [9.188, 10.386, 10.149], [8.43, 3.931, 7.62], [3.046, 10.329, 3.849], [13.287, 1.81, 13.867], [10.932, 4.228, 3.769], [8.05, 6.456, 14.338], [11.836, 13.217, 1.451], [2.561, 13.554, 3.144], [9.73, 13.619, 7.761], [11.579, 7.735, 10.132]]}}, "run_times": ["melt and quench on a learned NEP in LAMMPS, and an anneal on PET-MAD-S 1.6, 6 runs (100 atoms): 903 to 1,246 s each on 4 vCPUs (AMD EPYC).", "r²SCAN+rVV10 relaxation in VASP, 6 runs (100 atoms): 630 to 1,964 s each on 16 vCPUs (AMD EPYC, Intel Xeon).", "r²SCAN response to a field in VASP, 4 runs (100 atoms): 1,509 to 1,774 s each on 16 vCPUs (AMD EPYC).", "r²SCAN+rVV10 force constants in VASP, 4 runs (100 atoms): 351 to 627 s each on 16 vCPUs (AMD EPYC, Intel Xeon).", "r²SCAN+rVV10 elastic constants in VASP, 6 runs (100 atoms): 636 to 1,133 s each on 16 vCPUs (AMD EPYC).", "HSE06 levels in VASP, 4 runs (100 atoms): 142 to 315 s each on 16 vCPUs (AMD EPYC, Intel Xeon).", "r²SCAN optical spectrum in VASP, 4 runs (100 atoms): 361 to 543 s each on 16 vCPUs (AMD EPYC, Intel Xeon)."]}